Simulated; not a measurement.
{"formula": "SrPd6As2", "space_group": "P4/mmm", "property": "Bader charges", "method": {"name": "r²SCAN, with Bader's analysis of the density", "program": "our DFT code", "known_error": "In our tests on over 100 crystals, our DFT code's and VASP's mean charges of an element differed by 0.01 e in the median, and by about 0.3 e at most, in perchlorates, where our DFT code's match a calculation with all the electrons."}, "notes": ["Sites are numbered by element in the order of the structure's list, and are given only where an element's atoms differ by 0.05 e or more.", "A Bader charge is not an oxidation state: in a salt it's usually smaller, and in an alloy it also counts how the atoms share the space.", "Our own script averages the atoms' charges, and gives any maximum of the density on a bond between two like atoms of a non-metal or metalloid to those atoms.", "Electrons between the atoms, as in an electride, count as an atom's unless the density has a maximum there."], "structure": {"cell": {"a": 4.34, "c": 8.53}, "sites": [["Sr", "1a", 0, 0, 0], ["Pd", "1b", 0, 0, 0.5], ["Pd", "1d", 0.5, 0.5, 0.5], ["Pd", "4i", 0, 0.5, 0.2981], ["As", "2h", 0.5, 0.5, 0.1651]], "relaxed_in": "r²SCAN", "starting_structure": "a calculated one from the Alexandria database"}, "values": {"mean_charges_e": {"Sr": 1.45, "Pd": -0.16, "As": -0.24}, "charges_of_unlike_sites_e": {"Pd1": -0.07, "Pd2": -0.11, "Pd3": -0.2}, "mean_basin_volumes_Å3": {"Sr": 18.1, "Pd": 17.2, "As": 19.6}}, "ground_state": {"method": "r²SCAN", "program": "our DFT code", "energy_above_hull_meV_per_atom": 83, "magnetic_order": "none"}, "run_times": {"this_property": ["Our DFT code, r²SCAN single point with Bader charges (9 atoms, 512 k-points): 29 s on 4 vCPUs (Intel Xeon)."]}}